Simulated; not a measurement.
{"formula": "Zr2ON2", "space_group": "P1", "property": "Seebeck coefficient against doping and temperature", "of": {"carriers": "holes"}, "method": {"name": "Boltzmann equation at a constant relaxation time, on HSE06's bands with spin–orbit coupling, as our own script fitted them to its levels and r²SCAN's", "program": "The DFT code and BoltzTraP2 26.3.1", "known_error": "In our only tests with gaps over 1 eV in r²SCAN, on three oxides and TiCoSb, whose gaps reach 2.2 eV, it fell short of all 14 measured coefficients, typically by a third."}, "notes": ["BoltzTraP2 interpolated the bands from 184 k-points that symmetry leaves distinct, and misses further points near the edges by about 1 meV.", "Each mass is that of one parabolic band with as many holes and the same conductivity or Seebeck coefficient.", "The values without an axis are for grains of all orientations side by side. In so low a symmetry the axes are the conductivity's principal ones, which are found anew at each doping and temperature.", "While one sign of carrier conducts, the coefficient depends on how the relaxation time changes with energy, and not on its length. The second set of values has scattering in proportion to the density of states, which in doped crystals missed measurements by more, nearly always falling short, and sometimes had the wrong sign.", "The highest power factor is sought among the dopings of 10¹⁷ to 10²¹ per cm³ that give the coefficient the carriers' own sign, and leave the Fermi level within 0.5 eV of the gap.", "Doping only moves the Fermi level in the static crystal's bands, which is crude at 10²¹ per cm³. Phonon drag and polarons are left out, and whether the crystal can be so doped or so heated isn't calculated.", "The remaining notes are on the crystal's structure and ground state.", "The gap in r²SCAN is typically 20 to 30% too narrow, by our tests."], "structure": {"cell": {"a": 8.772, "b": 8.777, "c": 8.796, "alpha": 109.43, "beta": 109.42, "gamma": 109.43}, "sites": [["Zr", "1a", 0, 0, 0], ["Zr", "1a", 0.0034, 0.5009, 0.4927], ["Zr", "1a", 0.0417, 0.7843, 0.3204], ["Zr", "1a", 0.2204, 0.7494, 0.0427], ["Zr", "1a", 0.2468, 0.0384, 0.7793], ["Zr", "1a", 0.255, 0.5306, 0.274], ["Zr", "1a", 0.2833, 0.3145, 0.5337], ["Zr", "1a", 0.4686, 0.2919, 0.2493], ["Zr", "1a", 0.5011, 0.0689, 0.5691], ["Zr", "1a", 0.5083, 0.5642, 0.0707], ["Zr", "1a", 0.5472, 0.7828, 0.8189], ["Zr", "1a", 0.7258, 0.2554, 0.0321], ["Zr", "1a", 0.7561, 0.5425, 0.7958], ["Zr", "1a", 0.7682, 0.0334, 0.2855], ["Zr", "1a", 0.7939, 0.8163, 0.5347], ["Zr", "1a", 0.9738, 0.2852, 0.7532], ["O", "1a", 0.2691, 0.9977, 0.0209], ["O", "1a", 0.2881, 0.5862, 0.5601], ["O", "1a", 0.4779, 0.9811, 0.7651], ["O", "1a", 0.4828, 0.814, 0.0487], ["O", "1a", 0.5336, 0.2929, 0.51], ["O", "1a", 0.7093, 0.0237, 0.5082], ["O", "1a", 0.7205, 0.2746, 0.3046], ["O", "1a", 0.9924, 0.5461, 0.7497], ["N", "1a", 0.0186, 0.7618, 0.5628], ["N", "1a", 0.0258, 0.2645, 0.5219], ["N", "1a", 0.0286, 0.0806, 0.7959], ["N", "1a", 0.2144, 0.2612, 0.255], ["N", "1a", 0.222, 0.4937, 0.0114], ["N", "1a", 0.2513, 0.0718, 0.5507], ["N", "1a", 0.3071, 0.8094, 0.3191], ["N", "1a", 0.4964, 0.303, 0.0142], ["N", "1a", 0.5145, 0.5245, 0.8152], ["N", "1a", 0.528, 0.5654, 0.3303], ["N", "1a", 0.7394, 0.7598, 0.7379], ["N", "1a", 0.7636, 0.3014, 0.8239], ["N", "1a", 0.7889, 0.7995, 0.2727], ["N", "1a", 0.7944, 0.0447, 0.0563], ["N", "1a", 0.9824, 0.4986, 0.2432], ["N", "1a", 0.984, 0.7709, 0.0531]], "relaxed_in": "r²SCAN", "starting_structure": "a calculated one from the Materials Project"}, "values": {"net_doping_per_cm3": [1e+18, 1e+19, 1e+20, 1e+21], "seebeck_coefficient_microvolt_per_K": {"300 K": [603, 406, 216, 58], "600 K": [681, 483, 286, 96], "900 K": [718, 520, 322, 127]}, "seebeck_coefficient_with_scattering_by_density_of_states_microvolt_per_K": {"300 K": [526, 330, 152, 32], "600 K": [628, 430, 236, 64], "900 K": [677, 478, 281, 93]}, "seebeck_coefficient_by_axis_microvolt_per_K": {"best conducting": {"300 K": [613, 415, 225, 65], "600 K": [685, 487, 289, 91], "900 K": [712, 514, 315, 112]}, "second": {"300 K": [590, 392, 202, 41], "600 K": [672, 474, 278, 101], "900 K": [726, 527, 330, 150]}, "third": {"300 K": [587, 390, 201, 49], "600 K": [677, 479, 284, 116], "900 K": [735, 537, 340, 159]}}, "conductivity_over_relaxation_time_1e18_per_ohm_m_s": {"300 K": [0.017, 0.17, 1.6, 12], "600 K": [0.013, 0.13, 1.2, 9.2], "900 K": [0.0094, 0.094, 0.92, 7.3]}, "conductivity_over_relaxation_time_by_axis_1e18_per_ohm_m_s": {"best conducting": {"300 K": [0.031, 0.31, 3.0, 24], "600 K": [0.024, 0.24, 2.3, 18], "900 K": [0.018, 0.18, 1.8, 14]}, "second": {"300 K": [0.015, 0.15, 1.4, 8.0], "600 K": [0.0097, 0.097, 0.93, 6.5], "900 K": [0.0073, 0.073, 0.71, 5.7]}, "third": {"300 K": [0.0059, 0.058, 0.53, 3.0], "600 K": [0.0039, 0.039, 0.37, 2.7], "900 K": [0.003, 0.03, 0.29, 2.4]}}, "fermi_level_below_the_valence_band_top_eV": {"300 K": [-0.11, -0.05, 0.01, 0.12], "600 K": [-0.3, -0.18, -0.05, 0.11], "900 K": [-0.5, -0.32, -0.14, 0.07]}, "conductivity_mass_in_electron_masses": {"300 K": [1.6, 1.6, 1.7, 2.4], "600 K": [2.2, 2.3, 2.3, 3.1], "900 K": [3.0, 3.0, 3.1, 3.9]}, "seebeck_mass_in_electron_masses": {"300 K": [2.3, 2.3, 2.4, 2.0], "600 K": [2.1, 2.1, 2.1, 1.7], "900 K": [1.9, 1.9, 1.9, 1.6]}, "highest_power_factor_over_relaxation_time_1e10_W_per_m_K2_s": {"300 K": 8.4, "600 K": 13, "900 K": 14}, "doping_at_that_power_factor_per_cm3": {"300 K": 2e+20, "600 K": 3e+20, "900 K": 5e+20}, "seebeck_coefficient_at_that_power_factor_microvolt_per_K": {"300 K": 156, "600 K": 183, "900 K": 191}, "gap_of_these_bands_eV": 2.79}, "ground_state": {"method": "r²SCAN", "program": "dft", "energy_above_hull_meV_per_atom": 0, "magnetic_order": "none"}, "notes_on_the_results": {"notes": ["The bands are r²SCAN's, corrected by a fit to HSE06's own levels at 36 k-points. Near the edges the fit misses a point that is left out of it by about 2 meV, on average.", "The bands have a gap of 2.79 eV, against a gap of 2.09 eV in r²SCAN with spin–orbit coupling.", "Within 0.3 eV of their top, the valence bands have maxima at a point near k = (0.37, −0.37, 0.32) (2 valleys) and at a point near k = (0.48, 0.28, −0.33) (2 valleys, 0.22 eV lower). Here k is in the reciprocal axes of the conventional cell. Valleys with a barrier of under 15 meV between them count as one."]}, "run_times": {"this_property": ["r²SCAN+SOC single point with band energies, 8 runs (40 atoms, 3×3×3 k-mesh): from 42 s (bands at 8 k-points) to 5.2 min (bands at 43 k-points) on 16 vCPUs, summing to 21 min.", "Gaussian-process model of a hybrid's correction to the bands, 3 runs: 2 to 3 s each on 4 vCPUs, summing to 7 s.", "HSE06+SOC single point with band energies, 5 runs (40 atoms, 8 k-points, bands at 6 k-points, light settings): 6.5 to 14 min each on 32 vCPUs (Intel Xeon), summing to 46 min.", "BoltzTraP2, band interpolation and Boltzmann transport (40 atoms, 40 bands, 184 irreducible k-points): 6 s on 4 vCPUs (AMD EPYC).", "BoltzTraP2, band interpolation and search for valleys (40 atoms, 40 bands, 184 irreducible k-points): 2 s on 4 vCPUs (AMD EPYC).", "Together these used 30 vCPU-hours."]}}